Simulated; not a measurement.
{"formula": "NiRh3Se8", "space_group": "C2/m", "property": "optical response and colour of a metal", "method": {"name": "r²SCAN+rVV10", "program": "dft", "known_error": "In our tests on 21 metals, its reflectance near 633 nm missed the measured one by 4 percentage points in the median, but by 19 to 28 in copper, TiN and AuAl₂, and in an earlier test by 38 in VN."}, "notes": ["The spectrum is that of independent particles, without local fields or spin–orbit coupling. The free electrons' damping isn't calculated, but taken as 0.1 eV. The transitions between bands are smeared by 0.1 eV, and their lifetimes, which would smooth peaks and dips, are left out.", "A reflectance is a flat surface's at normal incidence, and the colour is that of its mirror reflection in daylight. They and ε are means over polarisations. The film is free-standing and has that mean ε, and the sunlight is AM1.5G. The sphere is far smaller than the wavelength, and a value for a range is a mean over photon energy.", "Local fields would change ε most for light polarised perpendicular to its layers.", "The lowest plasmon is taken as the first energy at which ε₁ rises through zero with an ε₂ under 2, or under 5 if that zero is sharp. The strongest peak of energy loss can lie far higher. Over 8 eV ε₁ often grazes zero, so the plasmon can be many eV wide, and another zero could have counted. Its energy hasn't been tested against measurement."], "values": {"unscreened_plasma_energy_of_free_electrons_eV": 3.59, "least_unscreened_plasma_energy_over_polarisations_eV": 3.0, "polarisation_of_plasmon_and_onset": "in the direction in which the crystal conducts best", "lowest_plasmon_eV": 21.51, "interband_onset_eV": null, "reflectance_percent": {"450 nm": 50, "550 nm": 51, "633 nm": 50, "650 nm": 51}, "permittivity_at_633_nm": {"ε1": 1.1, "ε2": 17}, "interband_ε2": {"0.5 eV": 60, "0.75 eV": 42, "1 eV": 32, "1.25 eV": 23, "1.5 eV": 18, "2 eV": 17, "3 eV": 14, "5 eV": 5.6}, "colour_CIELAB": {"L*": 76, "a*": -1, "b*": 0, "C*": 1}, "sunlight_absorbed_by_an_opaque_piece_percent": 44, "daylight_through_a_10_nm_film_percent": 26, "width_of_hyperbolic_range_eV": 0.0, "absorption_of_a_small_sphere_in_water_um2_per_um3": {"400 to 700 nm": 16, "700 to 1350 nm": 6.2}, "mean_interband_ε2_from_800_to_2500_nm": 32}, "structure": {"cell": {"a": 10.038, "b": 7.265, "c": 8.044, "beta": 128.76}, "sites": [["Ni", "2a", 0, 0, 0], ["Rh", "2b", 0, 0.5, 0], ["Rh", "4f", 0.25, 0.25, 0.5], ["Se", "4i", 0.0352, 0, 0.3238], ["Se", "4i", 0.4647, 0, 0.6664], ["Se", "8j", 0.2063, 0.2431, 0.1624]], "relaxed_in": "r²SCAN+rVV10", "starting_structure": "a calculated one from the Alexandria database"}, "ground_state": {"method": "r²SCAN+rVV10", "program": "dft", "energy_above_hull_meV_per_atom": 51, "magnetic_order": "none"}, "notes_on_the_results": {"notes": ["The free electrons' plasma energy is 3.59 eV (3.9 at 55° from c, 3.8 along b and 3.0 at 17° from a). The plasmon is given for light polarised in the direction in which the crystal conducts best. That polarisation's ε₁ first rises through zero at 1.90 eV, but with an ε₂ of 17 that is too damped to count as a plasmon. The lowest zero that is sharp, or has little loss, is the plasmon at 21.51 eV.", "For light polarised in the direction in which the crystal conducts best, the ε₂ of the transitions between bands is already over 1 at 0.3 eV, the lowest energy that is looked at, so no onset is given. A clear window, in which it stays under 1 just above the plasmon, is looked for only where the plasmon lies under 5 eV.", "At 633 nm, by axis, ε is −1.3 + 17i along b, 0.90 + 17i at 50° from c and 3.7 + 17i at 11° from a. Depending on the polarisation, the reflectance runs from 48 to 53%, a contrast of 5 points.", "The absorption of a small sphere of it in water has no strong, clear peak between 0.5 and 5 eV, but rises to 97 μm² per μm³ by 5 eV. The sphere's plasmon needs ε₁ near −3.5 and a small ε₂.", "From 2.23 eV to 4.67 eV, ε₁ is negative for one polarisation and positive for another, and that is the widest of several such stretches. But to count as hyperbolic it has to be larger in size than ε₂ in both, and no such range is 0.05 eV wide. Within that stretch it comes nearest at 4.20 eV, where ε is −3.5 + 6.4i perpendicular to the ab plane and 2.2 + 8.7i along a."]}, "run_times": {"this_property": ["r²SCAN+rVV10 single point with independent-particle optics (12 atoms, 294 k-points, 187 bands, k·p interpolation between the k-points): 71 s on 16 vCPUs (Intel Xeon)."]}}